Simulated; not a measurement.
{"formula": "NdRuSi2", "space_group": "P2_1/m", "property": "Bader charges", "method": {"name": "r²SCAN, with Bader's analysis of the density", "program": "our DFT code", "known_error": "In our tests on ten compounds of lanthanides with 4f in the core, our DFT code's charge on the lanthanide was 0.03 to 0.08 e higher than VASP's, and no other element's differed by more."}, "notes": ["Sites are numbered by element in the order of the structure's list, and are given only where an element's atoms differ by 0.05 e or more.", "A Bader charge is not an oxidation state: in a salt it's usually smaller, and in an alloy it also counts how the atoms share the space.", "Our own script averages the atoms' charges, and gives any maximum of the density on a bond between two like atoms of a non-metal or metalloid to those atoms.", "Electrons between the atoms, as in an electride, count as an atom's unless the density has a maximum there.", "The remaining notes are on the crystal's structure and ground state.", "Nd is calculated as trivalent, with its 4f electrons held in the core, so their moment and levels are left out. Its PAW file is pslibrary's, regenerated with an added f projector that was set by agreement with VASP."], "caution": "The crystal's structure or ground state is in some doubt; see the notes after the results.", "structure": {"cell": {"a": 4.474, "b": 4.083, "c": 8.28, "beta": 102.24}, "sites": [["Nd", "2e", 0.0895, 0.25, 0.2016], ["Ru", "2e", 0.3812, 0.25, 0.6121], ["Si", "2e", 0.4628, 0.25, 0.9076], ["Si", "2e", 0.8317, 0.25, 0.5069]], "relaxed_in": "r²SCAN", "starting_structure": "a measured one from the Crystallography Open Database"}, "values": {"mean_charges_e": {"Nd": 1.51, "Ru": -1.26, "Si": -0.13}, "charges_of_unlike_sites_e": {"Si1": -0.68, "Si2": 0.43}, "mean_basin_volumes_Å3": {"Nd": 19.5, "Ru": 20.3, "Si": 17.1}}, "ground_state": {"method": "r²SCAN", "program": "our DFT code", "energy_above_hull_meV_per_atom": 0, "magnetic_order_without_4f_moments": "none"}, "notes_on_the_results": {"notes": ["The remaining notes are on the crystal's structure and ground state.", "Learned potentials relaxed some other structures of this formula and put them higher, and DFT didn't calculate them, so one may still be lower."]}, "run_times": {"this_property": ["Our DFT code, r²SCAN single point with Bader charges (8 atoms, 600 k-points): 18 s on 16 vCPUs (AMD EPYC)."]}}